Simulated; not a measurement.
{"formula": "Ag2SiF6", "space_group": "C2/m", "property": "lattice thermal conductivity", "of": {"temperature_K": 600}, "method": {"name": "the phonons' Boltzmann equation by relaxation times, with three-phonon and isotope scattering, and wave-like tunnelling between branches, on forces from r²SCAN", "program": "The DFT code and phono3py 4.13, with our own scripts for the force constants", "known_error": "In our tests near 300 K, some in PBEsol, crystals that were too anharmonic for this method or had imaginary modes came out at 0.3 to 4 times the measured value."}, "notes": ["The crystal is taken as perfectly ordered, and any mixing of its elements on one kind of site, as in a solid solution, would usually lower the conductivity, and greatly if their masses differ widely.", "An element's sites are numbered in the order in which the structure lists them.", "Wavevectors q are in the reciprocal axes of the conventional cell.", "The remaining notes are on the crystal's structure and ground state.", "r²SCAN puts Cu's and Ag's filled d levels too high, so such a compound's gap is typically 1 to 2 eV too narrow, and can close."], "caution": "Some of these results are doubtful; see the notes after them.", "values": {"conductivity_W_per_m_K": null}, "structure": {"cell": {"a": 9.437, "b": 5.348, "c": 5.894, "beta": 128.36}, "sites": [["Ag", "4i", 0.222, 0, 0.7162], ["Si", "2a", 0, 0, 0], ["F", "4i", 0.219, 0, 0.3042], ["F", "8j", 0.048, 0.2238, 0.8531]], "relaxed_in": "r²SCAN", "starting_structure": "a calculated one from the Alexandria database"}, "ground_state": {"method": "r²SCAN", "program": "dft", "energy_above_hull_meV_per_atom": 0, "magnetic_order": "none"}, "notes_on_the_results": {"notes": ["The conductivity isn't settled, since the fitted force constants give imaginary phonons, among them a long sound wave of 2i cm⁻¹ at q = (0, 1/11, 0) (in the Brillouin zone of C2/m), moving the atoms mostly along c, with 60% of its kinetic energy on Ag and 32% on F (21% on F2 and 11% on F1), which may be the fit's error or a real instability.", "With the imaginary modes simply left out, phono3py gives 0.58 W/(m K) at 600 K, as a mean over directions, with principal values from 0.51 to 0.65. That is by relaxation times and tunnelling, and without four-phonon scattering. It may be far off, and counts as no value. In our test in DFT, five real crystals with modes of up to 110i cm⁻¹ came out at 0.3 to 1.9 times their measured conductivities.", "A separate calculation of its harmonic spectrum, by frozen waves, found no imaginary mode at its own wavevectors.", "The remaining notes are on the crystal's structure and ground state.", "The crystal's relaxation began in space group P2_1/c with 18 atoms in the primitive cell, and ended within 0.03 Å of the higher symmetry of space group C2/m."]}, "run_times": {"this_property": ["Drawing of randomly displaced supercells: 1 s on 4 vCPUs (AMD EPYC).", "r²SCAN single point, 160 runs: from 7 s (27 atoms, 9 k-points) to 25 s (45 atoms, 9 k-points) on 4 vCPUs, summing to 41 min.", "r²SCAN single point, 2 runs (45 atoms, 12 k-points): 10 to 11 s each on 16 vCPUs (AMD EPYC).", "r²SCAN DFPT permittivity and Born charges with their ground state (9 atoms, 75 k-points, further k-points of its own for the field's response): 17 s on 16 vCPUs (AMD EPYC).", "phono3py, harmonic phonons, after a fit of force constants to given forces (9 atoms, 990 q-points): 52 s on 16 vCPUs (AMD EPYC).", "phono3py, phonon Boltzmann transport by relaxation times with three-phonon scattering, after a fit of force constants to given forces (9 atoms, 990 q-points): 3.3 min on 16 vCPUs (AMD EPYC).", "Together these used 4.0 vCPU-hours."]}}